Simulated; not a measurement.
{"formula": "HoMgSn", "space_group": "I4/mmm", "property": "Bader charges", "method": {"name": "r²SCAN, with Bader's analysis of the density", "program": "our DFT code", "known_error": "In our tests on ten compounds of lanthanides with 4f in the core, our DFT code's charge on the lanthanide was 0.03 to 0.08 e higher than VASP's, and no other element's differed by more."}, "notes": ["A Bader charge is not an oxidation state: in a salt it's usually smaller, and in an alloy it also counts how the atoms share the space.", "Our own script averages the atoms' charges, and gives any maximum of the density on a bond between two like atoms of a non-metal or metalloid to those atoms.", "Electrons between the atoms, as in an electride, count as an atom's unless the density has a maximum there.", "The values leave out spin–orbit coupling.", "The remaining notes are on the crystal's structure and ground state.", "Ho is calculated as trivalent, with its 4f electrons held in the core, so their moment and levels are left out. Its PAW file is pslibrary's, regenerated with an added f projector that was set by agreement with VASP.", "The ground state's values with spin–orbit coupling are our DFT code's without it, plus the changes that VASP finds in r²SCAN, since our DFT code can't add it with our PAW files that hold 4f electrons in the core."], "caution": "The crystal's structure or ground state is in some doubt; see the notes after the results.", "values": {"mean_charges_e": {"Ho": 1.42, "Mg": 1.17, "Sn": -2.55}, "mean_basin_volumes_Å3": {"Ho": 19.5, "Mg": 10.3, "Sn": 45.1}, "electrons_outside_the_atoms_per_formula_unit": 0.05}, "structure": {"cell": {"a": 4.368, "c": 15.801}, "sites": [["Ho", "4e", 0, 0, 0.1664], ["Mg", "4c", 0, 0.5, 0], ["Sn", "4e", 0, 0, 0.3633]], "relaxed_in": "r²SCAN", "starting_structure": "a calculated one from the Materials Project"}, "ground_state": {"method": "r²SCAN", "program": "our DFT code", "energy_above_hull_meV_per_atom": 0, "magnetic_order_without_4f_moments": "none"}, "notes_on_the_results": {"notes": ["The density has maxima away from the nuclei, whose 0.05 electrons per formula unit belong to no atom.", "The remaining notes are on the crystal's structure and ground state.", "Learned potentials relaxed some other structures of this formula and put them higher, and DFT didn't calculate them, so one may still be lower."]}, "run_times": {"this_property": ["Our DFT code, r²SCAN single point with Bader charges (6 atoms, 576 k-points): 18 s on 4 vCPUs (AMD EPYC)."]}}